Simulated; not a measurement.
{"formula": "Sc4Ag3Zn", "space_group": "P4/mmm", "property": "electric field gradients and quadrupole couplings", "method": {"name": "r²SCAN", "program": "dft", "known_error": "In our tests on 74 crystals, 83 quadrupole couplings of various elements lay typically 10% from the measured ones, and within 25% four times in five, though small ones can be far off."}, "notes": ["The gradients are for atoms at rest. Vzz is the tensor's principal value of largest size. A coupling is the size of eQVzz/h, for the isotope's tabulated quadrupole moment Q (Stone, IAEA, INDC(NDS)-0833, 2021). A site's number counts its element's sites in the structure's order."], "caution": "Some of these results are doubtful; see the notes after them.", "values": {"sites": {"Sc1": {"Vzz_1e21_V_per_m2": -0.28, "asymmetry": 0.0, "Vzz_axis": "along c", "isotope": "45Sc", "quadrupole_coupling_size_MHz": 1.48, "highest_NQR_line_MHz": 0.317}, "Sc2": {"Vzz_1e21_V_per_m2": 0.25, "asymmetry": 0.0, "Vzz_axis": "along c (towards a neighbouring Sc)", "isotope": "45Sc", "quadrupole_coupling_size_MHz": 1.35, "highest_NQR_line_MHz": 0.29}, "Ag1": {"Vzz_1e21_V_per_m2": 1.06, "asymmetry": 0.0}, "Ag2": {"Vzz_1e21_V_per_m2": -1.37, "asymmetry": 0.0}, "Zn": {"Vzz_1e21_V_per_m2": 0.47, "asymmetry": 0.0, "isotope": "67Zn", "quadrupole_coupling_size_MHz": 1.37, "highest_NQR_line_MHz": 0.412}}}, "structure": {"cell": {"a": 3.392, "c": 13.594}, "sites": [["Sc", "2g", 0, 0, 0.1266], ["Sc", "2g", 0, 0, 0.3808], ["Ag", "1c", 0.5, 0.5, 0], ["Ag", "2h", 0.5, 0.5, 0.255], ["Zn", "1d", 0.5, 0.5, 0.5]], "relaxed_in": "r²SCAN", "starting_structure": "a calculated one from the Alexandria database"}, "ground_state": {"method": "r²SCAN", "program": "dft", "energy_above_hull_meV_per_atom": 0, "magnetic_order": "none"}, "notes_on_the_results": {"notes": ["At Ag1, Ag2 and Zn, a coarser mesh of k-points may change the gradient by up to a quarter, or by 0.04 × 10²¹ V/m² where it is small."]}, "run_times": {"this_property": ["r²SCAN single point with electric field gradients (8 atoms, 2,592 k-points): 21 s on 16 vCPUs (AMD EPYC).", "r²SCAN single point with electric field gradients (8 atoms, 1,176 k-points): 29 s on 4 vCPUs (AMD EPYC).", "Together these used 7.5 vCPU-minutes."]}}